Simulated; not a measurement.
{"formula": "Na2PuSe2S", "space_group": "C2/m", "property": "relaxed structure and formation energy", "method": {"name": "r²SCAN", "program": "dft", "known_error": "On compounds of Pa to Cm in our tests, with or without rVV10, it missed over 50 measured formation enthalpies by 0.07 to 0.08 eV per atom and 147 volumes by 2.2% on average."}, "notes": ["A learned potential took the relaxation's first steps, and DFT finished it. No distortion of lower symmetry was looked for, except any that an order of spins or orbitals brings, so the crystal may be unstable against one.", "The values with spin–orbit coupling rest on a further run, with no atom moved and the spins started along c. All the others leave it out. With Pa to Cm we haven't tested the coupling's effect on the formation energy against measurement, and it can differ much between functionals and between programs.", "The hull is built from a list of measured and predicted phases of these elements, in the same method. Most of those were relaxed by a learned potential and then loosely by DFT, which in a few left the potential's cell as it was.", "In our tests the cohesive energies of Th to Cm missed by up to 1 eV per atom.", "The density takes Pu's mass number as 244.", "A label such as Na1 counts that element's sites, in the structure's order.", "Our list of phases has no other structure of this formula, so none was compared.", "A partly filled 5f shell has several states in r²SCAN, and a calculation can end in one that is up to 0.1 eV per atom above the lowest, with another gap and another ranking of the magnetic orders.", "The moments on plutonium are the spins alone, without the orbital moment, which opposes the spin and is usually as large or larger. The real moments on plutonium, and their order, may be quite different, or they may vanish. With five 5f electrons plutonium's real moment is about 1 μB at most, and with six it is zero, so a larger spin here doesn't mean a larger real moment.", "Plutonium has no stable isotope, so this crystal is radioactive.", "r²SCAN can choose the wrong magnetic order, or give one to a crystal that really has none."], "caution": "Some of these results are doubtful; see the notes after them.", "values": {"formation_energy_eV_per_atom": -1.604, "energy_above_hull_meV_per_atom": 3, "cohesive_energy_eV_per_atom": 3.84, "band_gap_eV": 0.45, "gap_is_direct": false, "least_direct_gap_eV": 0.53, "density_g_per_cm3": 5.32, "volume_Å3_per_atom": 24.97, "magnetic_order": "ferromagnetic", "kind_of_order_is_decided_in_this_method": false, "net_moment_μB_per_formula_unit": 4.0, "formation_energy_with_spin_orbit_eV_per_atom": -1.615, "band_gap_with_spin_orbit_eV": 0.4, "dimensions_of_bonding": 3, "is_polar": false, "nearest_neighbours_Å": {"Pu–S": 2.71, "Pu–Se": 2.82, "Na–S": 2.89, "Na–Se": 2.98}, "neighbours": {"Na1": "2 S at 2.89 Å and 4 Se at 3.05 Å [NaS₂Se₄ octahedron, angles 84 to 96°]", "Na2": "4 Se at 2.98 Å and 2 S at 2.99 Å [NaSe₄S₂ octahedron, angles 84 to 96°]", "Na3": "4 Se (2 at 2.98 and 2 at 3.06 Å) and 2 S at 2.99 Å [NaSe₄S₂ octahedron, angles 83 to 101°]", "Pu": "2 S at 2.71 Å and 4 Se (2 at 2.82 and 2 at 2.83 Å) [PuS₂Se₄ octahedron, angles 84 to 93°]", "Se": "2 Pu at 2.82 and 2.83 Å and 4 Na (2 at 2.98, 1 at 3.05 and 1 at 3.06 Å)", "S": "2 Pu at 2.71 Å and 4 Na (1 at 2.89 and 3 at 2.99 Å)"}, "shortest_distances_of_other_pairs_Å": {"Na–Na": 3.82}, "lowest_mixture_of_other_formulas": [{"formula": "Na2PuSe3", "space_group": "C2/m", "share_of_atoms": 0.667, "formation_energy_eV_per_atom": -1.563, "structure_is_from": "Alexandria"}, {"formula": "Na2PuS3", "space_group": "C2/m", "share_of_atoms": 0.333, "formation_energy_eV_per_atom": -1.695, "structure_is_by_analogy": true}], "energy_above_that_mixture_meV_per_atom": 3}, "structure": {"cell": {"a": 7.155, "b": 12.461, "c": 7.156, "beta": 110.04}, "sites": [["Na", "2a", 0, 0, 0], ["Na", "2d", 0, 0.5, 0.5], ["Na", "4g", 0, 0.3466, 0], ["Pu", "4h", 0, 0.1622, 0.5], ["Se", "8j", 0.2461, 0.1773, 0.2656], ["S", "4i", 0.2154, 0, 0.7244]], "relaxed_in": "r²SCAN", "before_relaxation": {"source": "a calculated one from the Open Quantum Materials Database", "space_group": "C2/m", "cell": {"a": 7.169, "b": 12.357, "c": 7.178, "beta": 109.68}, "sites": [["Na", "2a", 0, 0, 0], ["Na", "2d", 0, 0.5, 0.5], ["Na", "4g", 0, 0.3476, 0], ["Pu", "4h", 0, 0.1619, 0.5], ["Se", "8j", 0.2459, 0.1774, 0.2664], ["S", "4i", 0.215, 0, 0.7219]]}}, "notes_on_the_results": {"notes": ["Another state ties with parallel spins, which are shown by convention.", "Through their 4 Se and 2 S, Na1 and Na3 each share edges with 8 Na and 4 Pu, and corners with 2 Na (Na–S/Se–Na 170 to 175°) and 4 Pu. Through its 4 Se and 2 S, Na2 shares edges with 6 Na and 6 Pu, and corners with 6 Na (Na–S/Se–Na 170 to 175°). Through its 4 Se and 2 S, Pu shares edges with 9 Na and 3 Pu, and corners with 6 Na.", "The formation energy is relative to bcc Na, distorted δ-Pu (not its usual form, antiferromagnetic in r²SCAN, unlike the real metal), trigonal Se and orthorhombic S₈.", "The magnetic order is undecided, since the lowest states are too close to rank with confidence.", "The gap depends on the order: in r²SCAN and on the same k-points, another state, with opposed spins and no net moment, has a gap that is 0.07 eV wider.", "The band gap is indirect, from the zone-boundary point k = (0, 1, 0.5) to a point near k = (0.13, 0.04, 0.16). Both edges of the gap belong to the majority spin. The least direct gap within one spin lies at Γ. r²SCAN puts the filled 5f levels of plutonium too high and the empty ones too low, so the real gap may be much wider than r²SCAN's. Here k is in the reciprocal axes of the conventional cell.", "Spin–orbit coupling changes the gap by at most a third, and on average narrows the direct gaps by under a third of the least one, so the bands are taken not to be inverted by it."]}, "run_times": {"relaxation_and_ground_state": ["The learned potential PET-OMat, first guess at the structure, which DFT may not use (12 atoms): 12 s on 4 vCPUs (AMD EPYC).", "r²SCAN single point, 6 runs (12 atoms, spin-polarised): from 41 s (32 k-points) to 3.4 min (4×4×4 k-mesh, light settings) on 4 vCPUs, summing to 12 min.", "r²SCAN single point, 17 runs (spin-polarised): from 15 s (24 atoms, 20 k-points, light settings) to 14 min (24 atoms, 96 k-points) on 16 vCPUs, summing to 42 min.", "r²SCAN relaxation, 4 runs (spin-polarised): from 94 s (12 atoms, 4×4×4 k-mesh, 6 steps) to 11 min (24 atoms, 96 k-points, 7 steps) on 16 vCPUs, summing to 26 min.", "r²SCAN relaxation (24 atoms, 32 k-points, spin-polarised, 8 steps): 23 min on 32 vCPUs (Intel Xeon).", "r²SCAN relaxation, with its SCF unconverged (24 atoms, 32 k-points, spin-polarised, 1 step): 3.5 min on 16 vCPUs (AMD EPYC).", "r²SCAN single point with band energies, 2 runs (12 atoms, 192 k-points, spin-polarised): 81 s (bands at 152 k-points) and 1.9 min (bands at 39 k-points) on 16 vCPUs.", "r²SCAN single point with band energies (12 atoms, 36 k-points, bands at 16 k-points, spin-polarised): 1.9 min on 4 vCPUs (Intel Xeon).", "r²SCAN+SOC single point with band energies, 2 runs (12 atoms, 36 k-points): 1.8 min (bands at 16 k-points) and 5.8 min (with a search for the band edges over many further k-points) on 16 vCPUs (AMD EPYC).", "Together these used 35 vCPU-hours."]}}